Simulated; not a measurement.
{"film": "amorphous In–Ga–Zn oxide (In:Ga:Zn = 10:1:1)", "defect": "an oxygen vacancy", "method": "Plane-wave PAW DFT in VASP 6.6.1, with the potentials In_d, Ga_d_GW, Zn, O and H, at 450 eV, in a periodic amorphous cell of about 72 metal atoms, made self-consistent at the one k-point (¼, ¼, ¼). Each run begins with a rough one in PBEsol, which in a charged cell gives a BRMIX warning, as it starts from neutral atoms. Every run is a single point at a structure that r²SCAN relaxed in our DFT code, in a cell that a learned potential had quenched. A defect's structure is a minimum from a search about one site. It needn't be the lowest there, nor its charge the stable one. The cell has one defect for about 100 O, and a uniform background cancels any charge. Its O are matched to the perfect film's by the least movement, which also names any vacant site, and a distance from the defect is from the nearest of that site and its H. r²SCAN and LAK are meta-GGAs, and HSE06 is a screened hybrid. A shift is a core electron's binding energy, as XPS sees it, less its element's mean in the perfect cell. An initial-state shift has no hole, and is that of the depth of r²SCAN's 1s level, for the metals too. A shift with the hole comes from the cost in total energy of taking an electron from one atom's O 1s, In 3d, Ga 2p or Zn 2p shell and out of the cell, while the valence electrons relax, without spin, and the atoms and the other core electrons are held. That cost less the 1s level's depth is set against its mean over eight O, or two atoms of that metal, drawn at random from the perfect cell, and the difference is added to the initial-state shift. A defect's cell is aligned with the perfect one on the levels of the half of the atoms that lie furthest from the defect. The atoms described are any hydroxyl's O, the nearest metal to any H on metal and, where electrons are trapped, the nearby metal or pair of metals whose spheres gain most s electrons in r²SCAN. Beside an H, those must also match the metals that hold the electrons in our DFT code. If that leaves no O or no metal, the most changed one is added, which is that within 4 Å whose 1s level the defect moves most, up or down. In, Ga and Zn count as bonded to O within 2.65, 2.35 and 2.5 Å, and to H within 2.45, 2.2 and 2.25, and H to O within 1.3.", "film's_making": "The film is modelled by 7 cubic, periodic and stoichiometric cells of 177 atoms, with no surface and no hydrogen of their own. A learned potential cooled each from a melt, at 30 K/ps from 1,900 to 700 K, at no pressure. Most compositions were cooled more slowly, but those like this one then tend to crystallise. 1 more of this film's cells was dropped for beginning to crystallise. r²SCAN relaxed the cells to zero pressure, though a cube keeps a shear stress of about 1 GPa, and aged them: it put a vacancy (neutral, and +2) or a proton at each O, or a hydride beside each metal atom, relaxed, undid that and relaxed again, and kept any form that was over 0.04 eV lower with no O–O or metal–metal bond. A wider search can still find lower ones. A sputtered or ALD film isn't made so, and its structure may differ.", "known_errors": "An initial-state shift can have the wrong sign beside a defect: in our first 450 or so defects, r²SCAN's hole added 0.4 to 1.0 eV at a hydroxyl, and took 0.3 to 1.0 eV from a metal with trapped electrons, 0.2 ± 0.1 from a hydride's metal and 0.1 ± 0.2 from an O beside a vacancy. Beside a charged defect that was alone, with no free carriers, the shifts would be roughly 0.2 eV higher for each positive charge and lower for each negative one, which can be 100% of them, and that isn't added. The few drawn atoms leave the zero of the shifts with a hole unsure by about 0.04 eV, or 8% of a shift of 0.5 eV. In five defects' cells, a cutoff of 600 eV or four k-points moved r²SCAN's shifts by at most 0.01 eV, or 2% of their mean size. Between gases, such shifts were within about 5% of those of PySCF with all electrons, though each metal had only two or three gases. No larger cell was tried, and no second code has repeated a film.", "lab_check": "Against hydroxyls' measured O 1s shifts in eight crystalline hydroxides and oxyhydroxides, r²SCAN's were 14% (0.16 eV) off on average, mostly too small, which passes our bar of 25%. LAK's and HSE06's were 12% off. In amorphous InGaZnO₄, ZnGa₂O₄ and ZnAl₂O₄, seven separations of O 1s from a metal's line, less the same in that metal's own oxide, were 92% (0.23 eV) off in r²SCAN, which misses that bar, though the sources themselves scatter by 0.1 to 0.3 eV. The shifts of metal–metal bonds in GaSe and InSe had the right sign and were 33% too small, but are too few for a test. No shift at a vacancy or a hydride was checked.", "series": "XPS shifts: oxygen vacancies in amorphous In–Ga–Zn oxide (In:Ga:Zn = 10:1:1)", "cell": {"name": "cell 7, site 153", "atoms_with_no_defect": "In60 Ga6 Zn6 O105", "side_Å": 13.43, "film's_density_g/cm³": 6.57}, "charge": "+2", "metals_about_the_vacant_site_in_the_perfect_film": "In2Zn", "atoms_within_4_Å_of_the_defect_or_described_below,_by_their_numbers_in_this_cell,_xyz_in_Å": "the vacant site: 0.00 0.00 0.00; O 100: 1.48 -0.25 -1.13; Zn 69: 1.78 1.34 -0.09; In 26: -0.35 -0.66 -2.15; O 171: -2.20 -0.22 -1.40; In 29: -1.12 -1.33 2.30; O 170: 2.35 0.61 1.69; Ga 64: 2.13 -1.99 -0.81; O 115: 0.90 2.89 -0.94; O 101: -2.15 2.35 0.11; O 106: 0.53 -2.58 -1.96; O 86: -0.68 1.39 -3.04; O 93: -0.43 0.43 3.36; O 110: -1.20 -3.01 1.11; In 19: -0.51 3.49 0.60; In 36: -2.43 1.84 -1.90; O 95: 1.52 -3.33 0.42; O 76: 0.90 -2.11 2.97; O 155: -2.98 -0.44 2.39; O 175: 0.70 3.17 2.31", "about_this_form": ["The perfect film here is a lower form of the cell, to which the search for this defect led, though the drawn atoms are the first form's."], "atoms": [{"line": "O 1s of atom 100", "is": "the most changed O within 4 Å", "neighbours_(and_how_many_O_each_metal_has)": "Ga at 1.88 Å (5 O), Zn at 1.93 Å (4 O), In at 2.13 Å (5 O)", "from_the_defect_Å": 1.88, "in_the_perfect_film": "Ga at 1.91 Å (5 O), Zn at 2.05 Å (5 O), In at 2.31 Å (6 O), In at 2.57 Å (6 O)", "moved_from_there_Å": 0.87, "initial-state_shift_in_r²SCAN_eV": 0.3, "of_which_the_change_from_the_perfect_film_eV": 0.5, "shift_with_the_hole_eV": {"r²SCAN": 0.36, "LAK": 0.39, "HSE06": 0.35}}, {"line": "Zn 2p of atom 69", "is": "the most changed metal within 4 Å", "neighbours": "O at 1.93, 1.97, 2.01 and 2.02 Å; nearest metal In at 3.07 Å", "from_the_defect_Å": 2.23, "in_the_perfect_film": "O at 2.00, 2.05, 2.05, 2.09 and 2.14 Å; nearest metal In at 3.09 Å", "moved_from_there_Å": 0.25, "initial-state_shift_in_r²SCAN_eV": 0.07, "of_which_the_change_from_the_perfect_film_eV": 0.58, "shift_with_the_hole_eV": {"r²SCAN": 0.04, "LAK": 0.05, "HSE06": 0.03}}], "other_atoms_within_4_Å": {"columns": "the atom (and its neighbours), its distance from the defect in Å, its initial-state shift in r²SCAN, and the change in that from the perfect film, in eV", "rows": ["In 26 (5 O, was 6 O) 2.28 0.12 0.13", "O 171 (In3) 2.62 -0.50 0.27", "In 29 (5 O) 2.88 0.73 0.35", "O 170 (In3Zn) 2.96 0.38 0.32", "Ga 64 (5 O) 3.02 -0.15 -0.05", "O 115 (In3Zn) 3.17 0.05 0.10", "O 101 (In2Zn) 3.19 -0.17 -0.01", "O 106 (In3Ga) 3.28 -0.10 -0.04", "O 86 (In4) 3.41 0.33 0.00", "O 93 (In4) 3.41 0.41 0.16", "O 110 (In4) 3.42 0.53 0.18", "In 19 (5 O) 3.58 -0.20 -0.13", "In 36 (5 O) 3.59 -0.29 -0.04", "O 95 (In3Ga) 3.68 -0.40 0.09", "O 76 (In4) 3.76 0.75 0.15", "O 155 (In3Zn) 3.84 0.13 -0.18", "O 175 (In3) 3.99 -0.01 0.10"]}, "initial-state_shifts_in_r²SCAN_of_the_cell's_104_O": {"mean_change_from_the_perfect_film_of_the_13_within_4_Å_eV": 0.13, "greatest_eV": {"here": 0.88, "at_the_same_sites_in_the_perfect_film": 0.96}, "number_over_+0.8_eV": {"here": 1, "at_the_same_sites_in_the_perfect_film": 1}}, "rough_addition_to_the_shifts_beside_the_defect_if_it_were_alone,_with_no_background_or_free_carriers,_as_a_point_charge_in_the_film's_calculated_static_permittivity_eV": 0.34, "mean_seconds_for_one_hole_on_16_vCPUs,_with_the_last_two_starting_from_r²SCAN's_orbitals": {"the start in PBEsol": 370, "r²SCAN": 626, "LAK": 1076, "HSE06": 3790}, "run_times": ["r²SCAN ground state, with core levels and field gradients, in VASP, 2 runs (176 to 177 atoms): 786 to 838 s each on 16 vCPUs (AMD EPYC).", "single points with a core hole in r²SCAN, then LAK, then HSE06, in VASP, 2 runs (176 atoms): 5,698 to 6,030 s each on 16 vCPUs (AMD EPYC).", "LAK ground state, with core levels and field gradients, in VASP (176 atoms): 774 s on 16 vCPUs (Intel Xeon).", "HSE06 ground state, with core levels and field gradients, in VASP (176 atoms): 2,802 s on 16 vCPUs (AMD EPYC)."]}